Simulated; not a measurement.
{"title": "Diffusion of Mo through V₂N, by V vacancies", "series": ["Guests in V₂N, on the V site", "Mo in conducting nitrides, on a metal's site"], "method": "Plane-wave PAW DFT in our DFT code, in a neutral periodic cell of the ideal crystal, of fixed size, at 0 K, with no zero-point energy or spin–orbit coupling. The learned potential PET-MAD-S 1.6 proposed starting structures, and gives none of the values. r²SCAN relaxed them with quicker settings: a 2×2×2 k-mesh, a smearing of 0.2 eV, coarser grids, larger cores for a host's late metals, and plane waves that fade out around 390 eV. r²SCAN's energies are single points at those structures, on a 6×6×6 mesh (interpolated from a coarser one) with that cutoff at 510 eV and a search for lower electronic and magnetic states, and are extrapolated from a smearing of 0.1 eV to none. PBEsol, RPBE and optB86b-vdW gave single points on the coarse mesh, with spin only where r²SCAN has moments and with those structures stretched to each one's own lattice, and take r²SCAN's correction for the mesh. HSE06 did likewise at r²SCAN's lattice, for r²SCAN's lowest form and highest saddle alone, though a hybrid on so coarse a mesh is unreliable in a conductor.", "search": "The potential found 38 forms and tried 175 paths between them. r²SCAN then made 20 relaxations, screened the saddles that could matter by single points, and made 9 climbing-image elastic bands, from bent starts. No saddle's vibrations were calculated. The search allows one vacancy, within 5.0 Å of the guest, and at most one host atom on a wrong site, so it leaves out clusters of vacancies. This is diffusion through the perfect lattice, while in a real film grain boundaries are often much faster.", "definitions": "The migration barrier is the highest saddle of the lowest path found on which the guest can travel without end, over the defect's lowest form. The pair has to travel as a whole, so the vacancy must also get round the guest, or leave it and come back. A binding energy is positive where the two attract. The activation energies are the highest saddle over the lone guest on its site, with and without the cost of making the vacancy, and hold at low temperature while few guests are paired. But where a vacancy costs less than the binding energy, most guests on these sites are paired in equilibrium, so the one with equilibrium vacancies counts from the pair, and equals the migration barrier. Clusters aren't allowed for. A guest that prefers another sort of site has to pay that difference too. A removed host atom goes to a reservoir at either of two limits. Each is where the host meets that pure element (body-centred cubic V; N₂ gas) or, if that comes first, where the other element's vacancies cost nothing. Each method has its own limits, which are named as in r²SCAN. These are outer bounds, which ignore antisites, the host's other compounds and any that the guest would form. A relaxation volume is by how much the defect would swell the crystal at a fixed shape (which the bulk modulus also assumes), and directions are on the conventional cell's three axes.", "known_errors": "Against measurements, the main method's activation energies with equilibrium vacancies, taken at a pure element's chemical potential or midway between the two and not at these records' narrower limits, were 51% off on average (2.25 eV, and at worst 101% too high, for Mo in MoSi₂) for 10 cases in TiC, ZrC, NbC, NiAl, MoSi₂, TiSi₂, CoSi₂ and TiN, and 9 were too high. That misses our mark for the values. The other functionals erred alike. The cell's size and the search's limits explain a part. The rest, which wasn't tested, is probably that real samples are off stoichiometry, and diffuse by clusters of defects or along boundaries. So diffusion in a real film may be many decades faster. The barrier wasn't checked apart from the other terms. In tests, a final mesh 1.6 times as dense moved 9 barriers by 0.01 eV on average (0.4% of their size, and 0.03 eV at most), and 21 vacancies' formation energies by 0.03 eV on average (1.4% of their size, and 0.13 eV at most). Cells of twice the size moved 14 barriers by 0.09 eV on average (3.0% of their size, and 0.39 eV at most), and 12 vacancies' formation energies by 0.07 eV on average (2.3% of their size, and 0.29 eV at most). VASP in our DFT code's place moved 7 barriers by 0.01 eV on average (0.3% of their size, and 0.02 eV at most), and 4 vacancies' formation energies by 0.01 eV on average (0.3% of their size, and 0.02 eV at most). The search can miss a lower path or form. Of 53 routes that a test searched again, twice as hard and with other potentials, 4 ended with a saddle or a resting form over 0.1 eV lower, and 2 with one that much higher, by up to 23% of the barrier. Binding energies are less sure in proportion. The denser mesh moved 7 of them by 0.03 eV on average (9% of their size, and 0.06 eV at most), and the larger cells moved 10 by 0.04 eV (10%, and 0.14 eV at most).", "doubts": ["Some of these results are doubtful; see the notes after them."], "host": {"name": "V₂N", "structure": "ε-Fe₂N type, a hexagonal metal with half its octahedral holes filled", "space_group": "P-31m (162)", "r²SCAN lattice constants, Å": [4.876, 4.876, 4.515], "r²SCAN bulk modulus, GPa": 287, "supercell": "108 sites, at least 10.75 Å from their images", "formation energy, eV per atom": {"r²SCAN": -1.1, "PBEsol": -1.12, "RPBE": -0.85, "optB86b-vdW": -1.1}, "r²SCAN mean Bader charges, e": {"V": 0.89, "N": -1.79}, "r²SCAN chemical potentials, in eV from the pure elements'": {"V-rich": {"V": 0.0, "N": -3.29}, "N-rich": {"V": -1.64, "N": 0.0}}}, "values": {"migration barrier, eV": {"r²SCAN": 2.73, "PBEsol": 2.74, "RPBE": 2.57, "optB86b-vdW": 2.61, "HSE06": 3.01}, "vacancy's formation energy, eV": {"against pure V": {"r²SCAN": 2.77, "PBEsol": 3.0, "RPBE": 2.48, "optB86b-vdW": 2.88}, "V-rich": {"r²SCAN": 2.77, "PBEsol": 3.0, "RPBE": 2.48, "optB86b-vdW": 2.88}, "N-rich": {"r²SCAN": 1.13, "PBEsol": 1.31, "RPBE": 1.21, "optB86b-vdW": 1.23}}, "activation energy with equilibrium vacancies, eV": {"V-rich": {"r²SCAN": 5.25, "PBEsol": 5.51, "RPBE": 4.84, "optB86b-vdW": 5.27}, "N-rich": {"r²SCAN": 3.61, "PBEsol": 3.82, "RPBE": 3.57, "optB86b-vdW": 3.62}}, "binding energy of the lowest pair, eV": {"r²SCAN": 0.24, "PBEsol": 0.23, "RPBE": 0.21, "optB86b-vdW": 0.22}, "activation energy at a fixed concentration of vacancies, eV": {"r²SCAN": 2.48, "PBEsol": 2.51, "RPBE": 2.36, "optB86b-vdW": 2.39}, "r²SCAN binding energy of a pair 4.87 Å apart, partly with the quicker settings, eV": 0.04, "the path's highest hop that moves the guest": {"in which": "the guest moves 2.75 Å", "its top over the lowest pair, eV": {"r²SCAN": 2.58, "PBEsol": 2.54, "RPBE": 2.5, "optB86b-vdW": 2.43}}, "directions": "That barrier is for travel within the (0 0 1) plane or any equivalent. A vacancy that goes further than 5.0 Å from the guest wasn't tried, and might open more directions at that barrier.", "migration barrier in all three dimensions (an upper bound), eV": {"r²SCAN": 3.2, "PBEsol": 3.16, "RPBE": 3.11, "optB86b-vdW": 3.05}, "agreement": "r²SCAN, PBEsol, RPBE and optB86b-vdW put the migration barrier from 2.57 to 2.74 eV, a spread of 6% of r²SCAN's value."}, "rates": {"about": "Each is log₁₀ of a rate in s⁻¹, as ν exp(−E/kT) with that functional's energy. ν is 15 THz, the frequency in a sine-shaped well of the limiting hop's r²SCAN height, length and mass. That leaves out the entropy and the number of equivalent hops, which can add two or more decades, and an error of 0.1 eV is 0.75 decades at 400 °C.", "one pair's passages over the highest saddle": {"100 °C": {"r²SCAN": -23.7, "PBEsol": -23.8, "RPBE": -21.6, "optB86b-vdW": -22.1}, "400 °C": {"r²SCAN": -7.2, "PBEsol": -7.3, "RPBE": -6.1, "optB86b-vdW": -6.4}, "800 °C": {"r²SCAN": 0.4, "PBEsol": 0.3, "RPBE": 1.1, "optB86b-vdW": 0.9}}}, "the lowest form, in r²SCAN": {"form": "The guest is on a site of V, 0.05 Å from its centre. Empty site: V (2.8 Å from the guest).", "guest's nearest atoms' distances, Å": {"N": [2.03, 2.03, 2.05]}, "guest's Bader charge, e": 0.46, "guest's Bader volume, Å³": 15.2, "guest's moment, μB": 0.0, "relaxation volume, Å³": -0.1, "atoms around the guest (x y z from it, Å)": "N -0.84 -1.45 -1.14; N 1.68 0.00 -1.14; N -0.83 1.44 1.19; V -0.07 -2.78 0.06; V 2.44 -1.33 0.06; V -1.65 -0.07 -2.24; V 0.89 1.40 -2.24; V 0.80 -1.38 2.29; V -1.65 -0.01 2.28; V 0.83 1.42 2.28; V -2.46 -1.38 0.06; V 2.42 1.45 0.06; V -2.47 1.41 0.06; V 0.01 2.84 0.06; N 1.61 -2.78 1.15; N -3.27 0.01 -1.10; N 1.63 2.83 -1.10"}, "the highest saddle, in r²SCAN": {"on a hop in which": "an atom of N moves 2.06 Å", "that atom's nearest atoms' distances, Å": {"V": [1.83, 1.83]}, "guest's nearest atoms' distances, Å": {"N": [2.08, 2.08, 2.62], "V": [2.65]}, "guest's Bader charge, e": 0.19, "guest's Bader volume, Å³": 16.8, "guest's moment, μB": 0.0, "relaxation volume, Å³": -1.0, "atoms around the guest (x y z from it, Å)": "N -0.97 -1.42 -1.16; N -0.96 1.42 1.18; N 1.28 0.27 -2.26; V 2.26 1.38 -0.08; V 0.64 -1.40 2.26; V 2.34 -1.45 0.09; V 0.67 -1.46 -2.26; V 0.66 1.40 2.31; V -0.18 -2.82 0.04; V -0.08 2.83 0.07; V -1.79 -0.02 2.27; V -2.56 -1.40 0.05; V -1.84 -0.03 -2.27; V -2.59 1.39 0.05; N 1.48 2.85 -1.09; N 1.46 -2.84 1.17"}, "path": {"about": "Energies here are r²SCAN's with the quicker settings, over form A, which is the lowest with the final ones. These hops can be repeated without end, and each round advances the guest by 2.44 Å along [1 1 0] on average.", "forms": {"A": {"energy, eV": 0.0, "form": "The guest is on a site of V, 0.05 Å from its centre. Empty site: V (2.8 Å from the guest)."}, "B": {"energy, eV": 0.13, "form": "The guest is on a site of V, 0.06 Å from its centre. Empty site: V (2.8 Å from the guest)."}, "C": {"energy, eV": 0.78, "form": "The guest is on a site of V, 0.13 Å from its centre. Empty or shared sites: N (2.0 Å from the guest), V (2.9 Å from the guest). An atom of N (3.7 Å from the guest) lies off the sites, 1.89 Å from an atom of V."}, "D": {"energy, eV": 0.99, "form": "The guest is on a site of V, 0.04 Å from its centre. Empty or shared sites: N (1.9 Å from the guest), V (2.8 Å from the guest). An atom of N (3.6 Å from the guest) lies off the sites, 1.92 Å from an atom of V."}, "E": {"energy, eV": 0.99, "form": "The guest is on a site of V, 0.03 Å from its centre. Empty or shared sites: N (2.0 Å from the guest), V (2.8 Å from the guest). An atom of N (3.6 Å from the guest) lies off the sites, 1.93 Å from an atom of V."}}, "hops": [{"from": "A", "to": "B", "in which": "an atom of V moves 2.77 Å", "top, eV": 2.64}, {"from": "B", "to": "C", "in which": "an atom of N moves 2.06 Å", "top, eV": 2.73}, {"from": "C", "to": "D", "in which": "an atom of V moves 2.62 Å", "top, eV": 2.6}, {"from": "D", "to": "E", "in which": "an atom of V moves 2.89 Å", "top, eV": 2.68}, {"from": "E", "to": "D", "in which": "the guest moves 2.75 Å", "top, eV": 2.58}, {"from": "D", "to": "C", "in which": "an atom of V moves 2.62 Å", "top, eV": 2.6}, {"from": "C", "to": "B", "in which": "an atom of N moves 2.06 Å", "top, eV": 2.73}, {"from": "B", "to": "A", "in which": "an atom of V moves 2.77 Å", "top, eV": 2.64}]}, "notes_on_the_results": {"doubts": ["The search stopped with hops still untried that might give a lower path."]}, "run_times": ["r²SCAN relaxation of the perfect supercell, in our DFT code (108 atoms): 55 s on 16 vCPUs (AMD EPYC).", "r²SCAN single points at the full cutoff, on the fine mesh with a search for lower electronic states, and on the coarse mesh, in our DFT code, 12 runs (107 to 108 atoms): 540 to 2,281 s each on 16 vCPUs (AMD EPYC, Intel Xeon).", "single points in PBEsol, RPBE, optB86b-vdW, in our DFT code, 4 runs (107 to 108 atoms): 103 to 5,471 s each on 8 vCPUs (AMD EPYC).", "relaxations of a reference crystal or molecule in each functional, in our DFT code, 8 runs (1 to 9 atoms): 6 to 49 s each on 8 vCPUs (AMD EPYC).", "a search for forms and paths with the learned potential PET-MAD-S 1.6, which only proposes structures (107 atoms): 1,431 s on 8 vCPUs (Intel Xeon).", "a stretch of the search for the lowest path, which is many r²SCAN relaxations and elastic bands, in our DFT code, 5 runs (107 atoms): 1,082 to 4,534 s each on 16 vCPUs (AMD EPYC, Intel Xeon).", "single points in HSE06, in our DFT code (107 atoms): 51 s on one H100.", "a search for single sites' forms with the learned potential PET-MAD-S 1.6, which only proposes structures, 2 runs (107 to 108 atoms): 56 to 533 s each on 4 vCPUs (AMD EPYC).", "r²SCAN relaxations of one site, in our DFT code, 2 runs (107 to 108 atoms): 154 to 436 s each on 8 vCPUs (AMD EPYC)."]}